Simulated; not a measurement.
{"formula": "La8SnSb3Te4", "space_group": "R-3m", "property": "orbital make-up of the electronic states", "method": {"name": "r²SCAN+rVV10, with Löwdin's projections of the states", "program": "our DFT code", "known_error": "In our tests on 61 crystals, our DFT code and VASP agreed within 0.05 eV on a centre and 1 point on a share nine times in ten, but another choice of orbitals often changes a share by 10 to 60% of itself, and typically moves a centre by 0.1 eV, or by 0.3 for an early metal's d and 0.7 for a metal's p."}, "notes": ["Our DFT code projects the states on free atoms' orbitals, made orthogonal by Löwdin's method, and our own script averages over energy, so counts and shares are approximate.", "A shell's centre is the mean energy of the middle 80% of its filled states, over all its element's atoms, and its marks are the means around their 10% and 90% points. Its count includes its share of the bonds, so a formally empty shell has one too.", "Energies are from the Fermi level, and states are counted down to −12 eV, or −17 for La 5d, Sn 5s, Sn 5p, Sb 5s, Sb 5p, Te 5s and Te 5p. A shell may have gaps between its marks, so its centre is a mean and needn't be a level. Weight in a distant band can pull a mark far out, and the centre too.", "Densities of states are of both spins, and are converged to about 5%, except beside narrow peaks and in dips. Those at the Fermi level are averaged over about 0.1 eV, so beside a steep edge they take in its tail.", "The rest of the states lies in shells that aren't named, such as most elements' outer s, or in no orbital, as between the atoms. Most metals' empty p shells aren't projected on, so their neighbours' counts and shares take in part of that weight.", "The d shell of La is wide enough to take in part of the neighbours' states, so its weight in the filled states and at the Fermi level can be too high.", "The f shell of La is empty in the free atom, so its count is mixed in from other states, and its weight in the filled states and at the Fermi level depends much on the projection.", "These states are calculated without spin–orbit coupling, which would split Sb 5p, Sn 5p and Te 5p."], "structure": {"cell": {"a": 9.211, "c": 22.541}, "sites": [["La", "6c", 0, 0, 0.253], ["La", "18h", 0.1656, 0.8344, 0.0802], ["Sn", "3a", 0, 0, 0], ["Sb", "9e", 0.5, 0, 0], ["Te", "3b", 0, 0, 0.5], ["Te", "9d", 0.5, 0, 0.5]], "relaxed_in": "r²SCAN+rVV10", "starting_structure": "a calculated one from the Alexandria database"}, "values": {"filled_shells": {"La 5d": {"electrons_per_atom": 2.1, "centre_eV": null, "lower_mark_eV": null, "upper_mark_eV": -0.6}, "La 4f": {"electrons_per_atom": 0.2, "centre_eV": -1.98, "lower_mark_eV": -4.4, "upper_mark_eV": -0.2}, "Sn 5s": {"electrons_per_atom": 1.3, "centre_eV": -6.92, "lower_mark_eV": -6.9, "upper_mark_eV": -6.2}, "Sn 5p": {"electrons_per_atom": 3.0, "centre_eV": -1.37, "lower_mark_eV": -2.4, "upper_mark_eV": -1.0}, "Sb 5s": {"electrons_per_atom": 1.5, "centre_eV": -9.23, "lower_mark_eV": -9.4, "upper_mark_eV": -9.1}, "Sb 5p": {"electrons_per_atom": 3.7, "centre_eV": -2.37, "lower_mark_eV": -3.3, "upper_mark_eV": -1.9}, "Te 5s": {"electrons_per_atom": 1.6, "centre_eV": -12.0, "lower_mark_eV": -12.1, "upper_mark_eV": -11.9}, "Te 5p": {"electrons_per_atom": 4.4, "centre_eV": -3.77, "lower_mark_eV": -4.4, "upper_mark_eV": -2.8}}, "states_at_the_fermi_level_per_eV_per_atom": 0.42, "mean_states_per_eV_per_atom_in_ranges_from_the_fermi_level": {"−1.5 to 0 eV": 0.36, "−0.3 to 0 eV": 0.33, "0 to 0.3 eV": 0.45, "0 to 1.5 eV": 1.38}, "shares_at_the_fermi_level_percent": {"La 5d": 73, "La 4f": 12, "Te 5p": 4, "Sb 5p": 4, "Sn 5p": 2, "the rest": 5}, "states_at_the_fermi_level_per_eV_per_atom_of_its_element": {"La 5d": 0.61, "La 4f": 0.1, "Sn 5s": 0.002, "Sn 5p": 0.15, "Sb 5s": 0.002, "Sb 5p": 0.079, "Te 5s": 0.003, "Te 5p": 0.064}}, "ground_state": {"method": "r²SCAN+rVV10", "program": "our DFT code", "energy_above_hull_meV_per_atom": 2, "magnetic_order": "none"}, "notes_on_the_results": {"notes": ["Part of La 5d lies far down, among the s bands, which pull its lower mark down to −7.5 eV, and can pull its centre too, which comes out at −2.72 eV, so neither is given as a value.", "Within 1.5 eV of the Fermi level the density of states, per eV and atom and averaged over about 0.1 eV, is highest (8.37) at the upper end of that range. Within 1.5 eV of the Fermi level it is lowest (0.062) at −0.85 eV."]}, "run_times": {"this_property": ["Our DFT code, r²SCAN+rVV10 single point with density of states (16 atoms, 5×5×5 k-mesh, 9×9×9 k-mesh for the density of states): 53 s on 16 vCPUs (AMD EPYC)."]}}